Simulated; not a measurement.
{"formula": "Ba2Sr6RhAu", "space_group": "Fm-3m", "property": "plasma frequency and Fermi velocity", "method": {"name": "r²SCAN", "program": "The DFT code and BoltzTraP2 26.3.1", "known_error": "In our tests on 28 metals, its plasma frequencies missed the measured ones by 13% in the median and were mostly too high, most of all in the magnets Fe and FeSn, at 1.7 and 2.6 times the measured."}, "notes": ["BoltzTraP2 interpolated the bands from 286 irreducible k-points. The sums over the Fermi surface are at 300 K, without spin–orbit coupling. The plasma frequency is Drude's, unscreened. All electrons are taken to have one mean free path λ, which isn't calculated. Correlations that make electrons heavier are left out.", "These are the figures of the magnetic order that is given, and can change much with that order.", "The remaining notes are on the crystal's structure and ground state.", "r²SCAN can give a metal moments that are too large, or that the real one lacks, and can choose the wrong order."], "structure": {"cell": {"a": 12.304}, "sites": [["Ba", "8c", 0.25, 0.25, 0.25], ["Sr", "24e", 0.2427, 0, 0], ["Rh", "4a", 0, 0, 0], ["Au", "4b", 0.5, 0.5, 0.5]], "relaxed_in": "r²SCAN", "starting_structure": "a calculated one from the Alexandria database"}, "values": {"plasma_frequency_eV": 2.44, "rms_fermi_velocity_1e5_m_per_s": 4.39, "resistivity_times_mean_free_path_1e-16_ohm_m2": 37.6, "spin_polarisation_of_current_percent": -21}, "ground_state": {"method": "r²SCAN", "program": "dft", "energy_above_hull_meV_per_atom": 29, "magnetic_order": "ferromagnetic"}, "notes_on_the_results": {"notes": ["The mean plasma frequency is 1.53 eV for the majority spin and 1.89 eV for the minority spin, which add in squares. In these sums the two spins have 0.19 and 0.36 states per eV and atom, with root-mean-square velocities of 4.75 and 4.19 × 10⁵ m/s. With one relaxation time, the current's spin polarisation is 21%, in favour of the minority spin."]}, "run_times": {"this_property": ["r²SCAN single point with band energies, 9 runs (10 atoms, 6×6×6 k-mesh, spin-polarised): from 18 s (bands at 16 k-points) to 79 s (bands at 320 k-points) on 16 vCPUs (AMD EPYC), summing to 6.7 min.", "BoltzTraP2, band interpolation and Boltzmann transport, 5 runs (10 atoms): from 4 s (13 bands, 56 irreducible k-points) to 10 s (14 bands, 286 irreducible k-points) on 4 vCPUs (AMD EPYC), summing to 32 s.", "Together these used 1.8 vCPU-hours."]}}